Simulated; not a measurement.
{"formula": "Rb2PbZnCl6", "space_group": "R-3", "property": "band gap", "method": {"name": "HSE06, without phonons or spin–orbit coupling, but for the values that name the coupling", "program": "dft", "known_error": "In our tests on ten halides of Tl or Pb, HSE06 without spin–orbit coupling missed the measured gap by 0.3 eV on average, either way."}, "notes": ["HSE06's band edges were sought on its k-mesh, at points where the ground state's bands lie at or near their edges, and where its own levels pointed to a narrower gap. So a place that symmetry doesn't fix is usually taken from those bands, and is only rough.", "The change that spin–orbit coupling makes to the gap is from HSE06 made self-consistent with it.", "In our tests on five halides of Tl or Pb, HSE06's gap with the coupling was 0.4 to 1.0 eV narrower than the measured one.", "Coordinates of k are in the reciprocal axes of the conventional cell."], "structure": {"cell": {"a": 7.461, "c": 17.59}, "sites": [["Rb", "6c", 0, 0, 0.2535], ["Pb", "3a", 0, 0, 0], ["Zn", "3b", 0, 0, 0.5], ["Cl", "18f", 0.0285, 0.4553, 0.2459]], "relaxed_in": "r²SCAN+rVV10", "starting_structure": "a calculated one from the Alexandria database"}, "values": {"band_gap_eV": 3.8, "gap_type": "indirect", "valence_top_at": "zone-boundary point k = (0, 0.5, 1)", "conduction_bottom_at": "zone-boundary point k = (0.5, 0, 0.5)", "least_direct_gap_eV": 4.51, "least_direct_gap_at": "near k = (0.41, 0.1, 0.75)", "band_gap_with_spin_orbit_eV": 3.51, "least_direct_gap_with_spin_orbit_eV": 4.19}, "ground_state": {"method": "r²SCAN+rVV10", "program": "dft", "energy_above_hull_meV_per_atom": 52, "band_gap_eV": 3.21, "band_gap_with_spin_orbit_eV": 2.93, "magnetic_order": "none"}, "run_times": {"this_property": ["HSE06 single point with band energies, 2 runs (10 atoms): 21 s (3×3×3 k-mesh, bands at 4 k-points) and 29 s (16 k-points, bands at 2 k-points) on 16 vCPUs (Intel Xeon).", "HSE06+SOC single point with band energies (10 atoms, 16 k-points, bands at 2 k-points): 98 s on 16 vCPUs (Intel Xeon).", "Together these used 39 vCPU-minutes."]}}